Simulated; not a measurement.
{"formula": "Cu3Sn3S8", "space_group": "R-3m", "property": "plasma frequency and Fermi velocity", "method": {"name": "r²SCAN", "program": "The DFT code and BoltzTraP2 26.3.1", "known_error": "In our tests on 28 metals, its plasma frequencies missed the measured ones by 13% in the median and were mostly too high, most of all in the magnets Fe and FeSn, at 1.7 and 2.6 times the measured."}, "notes": ["BoltzTraP2 interpolated the bands from 231 irreducible k-points. The sums over the Fermi surface are at 300 K, without spin–orbit coupling. The plasma frequency is Drude's, unscreened. All electrons are taken to have one mean free path λ, which isn't calculated. Correlations that make electrons heavier are left out.", "These are the figures of the magnetic order that is given, and can change much with that order.", "The remaining notes are on the crystal's structure and ground state.", "r²SCAN can give a metal moments that are too large, or that the real one lacks, and can choose the wrong order."], "caution": "Some of these results are doubtful; see the notes after them.", "values": {"plasma_frequency_eV": 0.93, "rms_fermi_velocity_1e5_m_per_s": 1.52, "resistivity_times_mean_free_path_1e-16_ohm_m2": 102, "lowest_plasma_frequency_eV": 0.83, "highest_plasma_frequency_eV": 0.97, "resistivity_times_mean_free_path_along_best_axis_1e-16_ohm_m2": 90.2, "resistivity_times_mean_free_path_along_worst_axis_1e-16_ohm_m2": 139, "spin_polarisation_of_current_percent": -100}, "structure": {"cell": {"a": 7.354, "c": 17.724}, "sites": [["Cu", "3a", 0, 0, 0], ["Cu", "6c", 0, 0, 0.3881], ["Sn", "9d", 0.5, 0, 0.5], ["S", "6c", 0, 0, 0.2516], ["S", "18h", 0.1583, 0.8417, 0.0821]], "relaxed_in": "r²SCAN", "starting_structure": "a calculated one from the Alexandria database"}, "ground_state": {"method": "r²SCAN", "program": "dft", "energy_above_hull_meV_per_atom": 28, "magnetic_order": "ferromagnetic"}, "notes_on_the_results": {"notes": ["The plasma frequency is 0.97 eV in the ab plane and 0.83 along c, with a root mean square of 0.93.", "The resistivity times λ is 90.2 × 10⁻¹⁶ Ω m² in the ab plane and 139 along c, with a harmonic mean of 102.", "The mean plasma frequency is 0.01 eV for the majority spin and 0.93 eV for the minority spin, which add in squares. In these sums the two spins have 0.00 and 0.28 states per eV and atom. With one relaxation time, the current's spin polarisation is 100%, in favour of the minority spin.", "In this method it has few carriers, whose number rests on a slight overlap of the bands, so these figures are only rough.", "The remaining notes are on the crystal's structure and ground state.", "The Cu ions lie on a symmetry axis and, by a rough count from the net moment, may have their d level partly filled. Uniform strains that split it led to no clearly lower state, but no run started from a Jahn–Teller distortion that alternates from ion to ion. So r²SCAN could have missed a gap that needs such a distortion, or an order of the orbitals or charges."]}, "run_times": {"this_property": ["r²SCAN single point with band energies, 5 runs (14 atoms, 400 k-points, spin-polarised): from 18 s (bands at 44 k-points) to 65 s (bands at 320 k-points) on 16 vCPUs (AMD EPYC), summing to 3.6 min.", "BoltzTraP2, band interpolation and Boltzmann transport, 3 runs (14 atoms, 8 bands): from 3 s (231 irreducible k-points) to 4 s (85 irreducible k-points) on 4 vCPUs (AMD EPYC), summing to 11 s.", "Together these used 59 vCPU-minutes."]}}